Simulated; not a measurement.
{"formula": "TaIr5Al4", "space_group": "P4/mmm", "property": "relaxed structure and formation energy", "method": {"name": "r²SCAN", "program": "our DFT code", "known_error": "On alloys and other crystals with few anions or none in our tests, it missed measured formation enthalpies by 0.05 eV per atom and volumes by 1.5% on average. Its competing phases and elements may have used one too. Put on one zero, their energies agreed within 0.13 meV per atom in nine of ten, but about one magnetic run in fifty ended in another state."}, "notes": ["A learned potential took the relaxation's first steps, and DFT finished it. No distortion of lower symmetry was looked for, except any that an order of spins or orbitals brings, so the crystal may be unstable against one.", "The values with spin–orbit coupling rest on a further run, with no atom moved. All the others leave it out. In our tests on six compounds, our DFT code and VASP differed by 0.01 eV per atom on average in the coupling's effect on the formation energy.", "The hull is built from a list of measured and predicted phases of these elements, in the same method. Most of those were relaxed by a learned potential and then loosely by DFT, which in a few left the potential's cell as it was.", "In our tests the cohesive energies of 22 transition metals missed by 0.4 eV per atom on average, and a compound carries its elements' errors in proportion.", "The states at the Fermi level are averaged over about 0.1 eV.", "A label such as Ir1 counts that element's sites, in the structure's order.", "The formation energy is relative to bcc Ta, fcc Ir and fcc Al.", "Our list of phases has no other structure of this formula, so none was compared."], "structure": {"cell": {"a": 2.938, "c": 16.06}, "sites": [["Ta", "1a", 0, 0, 0], ["Ir", "1d", 0.5, 0.5, 0.5], ["Ir", "2h", 0.5, 0.5, 0.1191], ["Ir", "2h", 0.5, 0.5, 0.3113], ["Al", "2g", 0, 0, 0.2129], ["Al", "2g", 0, 0, 0.4047]], "relaxed_in": "r²SCAN", "before_relaxation": {"source": "a calculated one from the Alexandria database", "space_group": "P4/mmm", "cell": {"a": 2.957, "c": 16.196}, "sites": [["Ta", "1a", 0, 0, 0], ["Ir", "1d", 0.5, 0.5, 0.5], ["Ir", "2h", 0.5, 0.5, 0.12], ["Ir", "2h", 0.5, 0.5, 0.3112], ["Al", "2g", 0, 0, 0.212], ["Al", "2g", 0, 0, 0.4045]]}}, "values": {"formation_energy_eV_per_atom": -0.994, "energy_above_hull_meV_per_atom": 0, "cohesive_energy_eV_per_atom": 6.79, "band_gap_eV": 0.0, "states_at_fermi_level_per_eV_per_atom": 0.17, "unenhanced_sommerfeld_coefficient_mJ_per_K2_per_mol_of_atoms": 0.41, "density_g_per_cm3": 14.97, "volume_Å3_per_atom": 13.87, "magnetic_order": "none", "formation_energy_with_spin_orbit_eV_per_atom": -0.971, "band_gap_with_spin_orbit_eV": 0.0, "states_at_fermi_level_with_spin_orbit_per_eV_per_atom": 0.18, "dimensions_of_bonding": 3, "is_polar": false, "nearest_neighbours_Å": {"Ir–Al": 2.56, "Ta–Ir": 2.82}, "neighbours": {"Ta": "8 Ir at 2.82 Å and 4 Ta at 2.94 Å [cuboctahedron]", "Ir1": "8 Al at 2.58 Å and 6 Ir (4 at 2.94 and 2 at 3.03 Å)", "Ir2": "4 Al at 2.57 Å, 4 Ta at 2.82 Å and 5 Ir (4 at 2.94 and 1 at 3.09 Å)", "Ir3": "8 Al (4 at 2.56 and 4 at 2.61 Å) and 6 Ir (4 at 2.94, 1 at 3.03 and 1 at 3.09 Å)", "Al1": "8 Ir (4 at 2.57 and 4 at 2.61 Å) and 4 Al at 2.94 Å", "Al2": "8 Ir (4 at 2.56 and 4 at 2.58 Å) and 4 Al at 2.94 Å"}, "shortest_distances_of_other_pairs_Å": {"Ta–Al": 3.42}, "lowest_mixture_of_other_formulas": [{"formula": "TaIr4Al3", "space_group": "P4/mmm", "share_of_atoms": 0.8, "formation_energy_eV_per_atom": -0.982, "structure_is_by_analogy": true}, {"formula": "IrAl", "space_group": "Pm-3m", "share_of_atoms": 0.2, "formation_energy_eV_per_atom": -1.037, "structure_is_from": "the Materials Project"}], "energy_above_that_mixture_meV_per_atom": -1}, "notes_on_the_results": {"notes": ["The relaxed crystal is itself among the listed phases, one from Alexandria.", "No lower state came from starting with parallel or opposed spins. The first, coarse run had moments, which died in the relaxation."]}, "run_times": {"relaxation_and_ground_state": ["The learned potential PET-MAD, first guess at the structure, which DFT may not use (10 atoms): 16 s on 4 vCPUs (AMD EPYC).", "Our DFT code, r²SCAN single point, 6 runs (10 atoms): from 8 s (288 k-points, light settings) to 16 s (288 k-points, spin-polarised, light settings) on 4 vCPUs (AMD EPYC), summing to 79 s.", "Our DFT code, r²SCAN single point, 4 runs (20 atoms, 144 k-points, spin-polarised, light settings): 9 to 17 s each on 16 vCPUs (AMD EPYC), summing to 51 s.", "Our DFT code, r²SCAN relaxation, 3 runs (10 atoms): from 11 s (676 k-points, 4 steps) to 15 s (324 k-points, spin-polarised, 5 steps) on 16 vCPUs (AMD EPYC), summing to 40 s.", "Our DFT code, r²SCAN single point with band energies (10 atoms, 507 k-points, bands at 169 k-points): 9 s on 16 vCPUs (AMD EPYC).", "Our DFT code, r²SCAN single point with density of states (10 atoms, 162 k-points, 1,296-point k-mesh for the density of states): 21 s on 4 vCPUs (AMD EPYC).", "Our DFT code, r²SCAN+SOC single point with density of states (10 atoms, 162 k-points, 1,296-point k-mesh for the density of states): 26 s on 16 vCPUs (AMD EPYC).", "Together these used 41 vCPU-minutes."]}}